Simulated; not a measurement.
{"formula": "YTi4Ir5", "space_group": "P4/mmm", "property": "Bader charges", "method": {"name": "r²SCAN, with Bader's analysis of the density", "program": "our DFT code", "known_error": "In our tests on over 100 crystals, our DFT code's and VASP's mean charges of an element differed by 0.01 e in the median, and by about 0.3 e at most, in perchlorates, where our DFT code's match a calculation with all the electrons."}, "notes": ["Sites are numbered by element in the order of the structure's list, and are given only where an element's atoms differ by 0.05 e or more.", "A Bader charge is not an oxidation state: in a salt it's usually smaller, and in an alloy it also counts how the atoms share the space.", "Our own script averages the atoms' charges, and gives any maximum of the density on a bond between two like atoms of a non-metal or metalloid to those atoms.", "Electrons between the atoms, as in an electride, count as an atom's unless the density has a maximum there.", "The values leave out spin–orbit coupling."], "caution": "The crystal's structure or ground state is in some doubt; see the notes after the results.", "values": {"mean_charges_e": {"Y": 1.61, "Ti": 1.58, "Ir": -1.58}, "charges_of_unlike_sites_e": {"Ir1": -1.55, "Ir2": -1.66, "Ir3": -1.53}, "mean_basin_volumes_Å3": {"Y": 14.4, "Ti": 8.7, "Ir": 22.0}}, "structure": {"cell": {"a": 3.096, "c": 16.588}, "sites": [["Y", "1a", 0, 0, 0], ["Ti", "2g", 0, 0, 0.2164], ["Ti", "2g", 0, 0, 0.4069], ["Ir", "1d", 0.5, 0.5, 0.5], ["Ir", "2h", 0.5, 0.5, 0.1318], ["Ir", "2h", 0.5, 0.5, 0.3159]], "relaxed_in": "r²SCAN", "starting_structure": "a calculated one from the Alexandria database"}, "ground_state": {"method": "r²SCAN", "program": "our DFT code", "energy_above_hull_meV_per_atom": 62, "magnetic_order": "ferromagnetic", "kind_of_order_is_decided_in_this_method": false}, "notes_on_the_results": {"notes": ["The remaining notes are on the crystal's structure and ground state.", "The magnetic order is undecided, since the lowest states are too close to rank with confidence. DFT often gives a metal weak moments that the real one lacks, so this one's may not be real.", "Spin–orbit coupling takes the ground state's largest spin moment from 0.25 to 0.16 μB."]}, "run_times": {"this_property": ["Our DFT code, r²SCAN single point with Bader charges (10 atoms, 512 k-points, spin-polarised): 3.4 min on 4 vCPUs (Intel Xeon)."]}}